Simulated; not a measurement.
{"formula": "SrPd2Sn2", "space_group": "I4/mmm", "property": "optical response and colour of a metal", "method": {"name": "r²SCAN", "program": "dft", "known_error": "In our tests on 21 metals, its reflectance near 633 nm missed the measured one by 4 percentage points in the median, but by 19 to 28 in copper, TiN and AuAl₂, and in an earlier test by 38 in VN."}, "notes": ["The spectrum is that of independent particles, without local fields or spin–orbit coupling. The free electrons' damping isn't calculated, but taken as 0.1 eV. The transitions between bands are smeared by 0.1 eV, and their lifetimes, which would smooth peaks and dips, are left out.", "A reflectance is a flat surface's at normal incidence, and the colour is that of its mirror reflection in daylight. They and ε are means over polarisations. The film is free-standing and has that mean ε, and the sunlight is AM1.5G. The sphere is far smaller than the wavelength, and a value for a range is a mean over photon energy. The dip is the lowest clear local minimum from 390 to 750 nm, and its place is only rough.", "The lowest plasmon is taken as the first energy at which ε₁ rises through zero with an ε₂ under 2, or under 5 if that zero is sharp. The strongest peak of energy loss can lie far higher. Over 8 eV ε₁ often grazes zero, so the plasmon can be many eV wide, and another zero could have counted. Its energy hasn't been tested against measurement."], "caution": "The crystal's structure or ground state is in some doubt; see the notes after the results.", "values": {"unscreened_plasma_energy_of_free_electrons_eV": 5.47, "least_unscreened_plasma_energy_over_polarisations_eV": 5.4, "polarisation_of_plasmon_and_onset": "none, as they are those of the mean ε", "lowest_plasmon_eV": 11.75, "interband_onset_eV": null, "reflectance_percent": {"450 nm": 36, "550 nm": 45, "633 nm": 58, "650 nm": 60}, "permittivity_at_633_nm": {"ε1": -5.8, "ε2": 7.5}, "dip_in_reflectance": {"wavelength_nm": 470, "reflectance_percent": 34}, "interband_ε2": {"0.5 eV": 38, "0.75 eV": 18, "1 eV": 16, "1.25 eV": 14, "1.5 eV": 12, "2 eV": 6.8, "3 eV": 8.4, "5 eV": 6.2}, "plasmonic_quality_−ε1/ε2_at_633_nm": 0.77, "colour_CIELAB": {"L*": 74, "a*": 5, "b*": 12, "C*": 13}, "sunlight_absorbed_by_an_opaque_piece_percent": 39, "daylight_through_a_10_nm_film_percent": 51, "width_of_hyperbolic_range_eV": 0.0, "absorption_of_a_small_sphere_in_water_um2_per_um3": {"400 to 700 nm": 30, "700 to 1350 nm": 7.4}, "mean_interband_ε2_from_800_to_2500_nm": 17}, "structure": {"cell": {"a": 4.697, "c": 10.821}, "sites": [["Sr", "2a", 0, 0, 0], ["Pd", "4d", 0, 0.5, 0.25], ["Sn", "4e", 0, 0, 0.3642]], "relaxed_in": "r²SCAN", "starting_structure": "a calculated one from the Alexandria database"}, "ground_state": {"method": "r²SCAN", "program": "dft", "energy_above_hull_meV_per_atom": 26, "magnetic_order": "none"}, "notes_on_the_results": {"notes": ["The free electrons' plasma energy is 5.47 eV (5.4 across c and 5.6 along c). The mean ε₁ first rises through zero at 2.53 eV, but with an ε₂ of 7.1 that is too damped to count as a plasmon. The lowest zero that is sharp, or has little loss, is the plasmon at 11.75 eV. By axis, the lowest plasmons are: none under 8 eV (a zero at 2.19 eV is too damped) across c and 2.60 eV along c.", "Up to 8 eV, the mean ε₂ of the transitions between bands has local peaks of 9.0 at 2.9 eV and 7.4 at 4.2 eV. It is already over 1 at 0.3 eV, the lowest energy that is looked at, so no onset is given. A clear window, in which it stays under 1 just above the plasmon, is looked for only where the plasmon lies under 5 eV.", "At 633 nm, by axis, ε is −4.1 + 7.6i across c and −9.1 + 7.4i along c. Depending on the polarisation, it reflects 52% across c and 70% along c, a contrast of 17 points by the unrounded values.", "Between 0.5 and 5 eV, a small sphere of it in water absorbs with its most prominent peak at 2.43 eV, where its cross-section for each volume is 42 μm² per μm³ and ε is −2.9 + 3.0i for the polarisation that absorbs most. By 5 eV that cross-section has risen further, to 68. The sphere's plasmon needs ε₁ near −3.5 and a small ε₂.", "From 4.24 eV to 5.02 eV, ε₁ is negative for one polarisation and positive for another, and that is the widest of several such stretches. But to count as hyperbolic it has to be larger in size than ε₂ in both, and no such range is 0.05 eV wide. Within that stretch it comes nearest at 4.76 eV, where ε is −0.76 + 6.4i across c and 1.3 + 6.8i along c.", "The remaining notes are on the crystal's structure and ground state.", "The crystal lies 26 meV per atom above another structure of this formula, one from OQMD in space group P2_1/m."]}, "run_times": {"this_property": ["r²SCAN single point with independent-particle optics (5 atoms, 512 k-points, 88 bands, k·p interpolation between the k-points): 58 s on 4 vCPUs (Intel Xeon)."]}}